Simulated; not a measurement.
{"formula": "Na2AsBr5", "space_group": "C2", "property": "spin–orbit splittings at the band edges", "method": {"name": "r²SCAN with spin–orbit coupling", "program": "dft", "known_error": "In our tests on 11 semiconductors with no atom heavier than tellurium, r²SCAN's split-off energies were typically 5% under the measured ones (in Carrier and Wei, arXiv:cond-mat/0403409), while its gaps are usually too narrow, and its spin splittings have had only one test against measurement (Sakano et al., arXiv:1205.3005)."}, "notes": ["The bands, and so the gap, were made self-consistent with spin–orbit coupling, with no atom moved.", "Coordinates of k are in the reciprocal axes of the conventional cell.", "The remaining notes are on the crystal's structure and ground state.", "The gap of a halide in r²SCAN+rVV10 is typically 25 to 35% too narrow, by our tests."], "values": {"r²SCAN_gap_without_the_coupling_eV": 1.97, "r²SCAN_gap_with_the_coupling_eV": 1.91, "valence_top_at": "near k = (0, 0.47, 0.5)", "conduction_bottom_at": "near k = (0, 0.5, 0)", "valence_spin_splitting_meV": 26, "conduction_spin_splitting_meV": 2}, "structure": {"cell": {"a": 12.916, "b": 5.794, "c": 8.811, "beta": 132.97}, "sites": [["Na", "4c", 0.1928, 0, 0.782], ["As", "2a", 0, 0.0206, 0], ["Br", "2a", 0, 0.4391, 0], ["Br", "4c", 0.0837, 0.9727, 0.3653], ["Br", "4c", 0.2703, 0.9986, 0.1833]], "relaxed_in": "r²SCAN+rVV10", "starting_structure": "a calculated one from the Alexandria database"}, "ground_state": {"method": "r²SCAN+rVV10", "program": "dft", "energy_above_hull_meV_per_atom": 76, "magnetic_order": "none"}, "notes_on_the_results": {"notes": ["Without the coupling, neither edge is a threefold level that lies clear of the other bands, so no split-off energy is given.", "Spins at the valence edge: the band's two branches lie 26 meV apart, with their spins along [0 1 0]. The edge is a valley away from the k-points at which time reversal makes them meet, so it has no linear coefficient. Of such points the band comes nearest to the edge at the zone-boundary point k = (0.5, 0.5, −0.5), 60 meV lower, near which its branches part by 2αk, with α of 0.08 eV Å roughly across [2 1 −3] and next to nothing along it.", "Spins at the conduction edge: the band's two branches lie 1.9 meV apart. The edge is a valley away from the k-points at which time reversal makes them meet, so it has no linear coefficient."]}, "run_times": {"this_property": ["r²SCAN single point, 2 runs (8 atoms): 14 s (45 k-points) and 27 s (180 k-points) on 4 vCPUs (Intel Xeon).", "r²SCAN single point with band energies, 3 runs (8 atoms, 45 k-points): from 10 s (bands at 45 k-points) to 27 s (bands at 108 k-points) on 4 vCPUs, summing to 61 s.", "r²SCAN+SOC single point with band energies (8 atoms, 45 k-points, with a search for the band edges over many further k-points): 31 s on 16 vCPUs (Intel Xeon).", "Together these used 15 vCPU-minutes."]}}